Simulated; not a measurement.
{"material": "amorphous Si₉₄Sr₆ oxynitride with 67% N", "nominal_atomic_percent": {"N": 39.69, "O": 19.55, "Si": 38.32, "Sr": 2.45}, "how_its_cells_were_made": "The learned potential PET-MAD-S 1.6 cooled 6 melts of about 101 atoms (starting temperature 3700 to 4300 K) at 82 to 95 K/ps, with its pressure corrected to DFT's, to 45% of their starting temperature, and then to 300 K in a few ps. VASP, in r²SCAN+rVV10 without spin, then relaxed each glass's atoms and volume at 0 K. Springs kept the hot anions from pairing. So fast a quench leaves more disorder than a real glass has, and the composition may really crystallise or unmix.", "cell": "Number 6 of 6. One cell's values scatter about the glass's.", "atoms_in_the_cell": {"N": 40, "O": 20, "Si": 39, "Sr": 2}, "structure": {"method": "A learned potential's quench, last relaxed in r²SCAN+rVV10 by our DFT code.", "cubic_cell_side_angstrom": 10.776, "positions_angstrom": {"N": [[9.0, 8.81, 0.22], [10.39, 5.19, 9.87], [3.71, 1.41, 4.09], [3.37, 7.97, 1.94], [6.31, 0.3, 5.17], [9.25, 3.07, 0.25], [8.81, 1.21, 4.19], [4.73, 10.36, 7.2], [9.44, 2.84, 8.21], [7.66, 4.33, 9.6], [6.72, 9.36, 9.2], [9.18, 0.33, 9.4], [10.56, 5.14, 2.27], [8.74, 6.37, 1.45], [2.32, 5.72, 2.12], [0.13, 7.9, 5.98], [8.86, 0.71, 6.58], [10.47, 2.95, 5.65], [9.81, 5.45, 7.03], [0.51, 7.34, 0.67], [5.35, 5.86, 2.45], [2.34, 8.96, 6.28], [5.3, 0.55, 2.37], [6.38, 2.0, 10.72], [1.5, 6.48, 8.05], [4.48, 0.33, 9.83], [6.65, 1.37, 8.08], [6.6, 6.67, 8.07], [6.69, 4.5, 1.08], [0.42, 0.02, 5.0], [2.53, 3.48, 6.06], [1.43, 8.6, 3.47], [5.16, 2.49, 6.11], [0.03, 0.81, 0.92], [7.91, 4.25, 3.47], [4.21, 9.51, 4.47], [7.5, 2.19, 2.01], [9.15, 6.67, 4.28], [5.14, 5.83, 9.97], [6.53, 7.47, 0.36]], "O": [[6.82, 7.59, 5.31], [8.54, 9.4, 4.82], [7.66, 8.34, 2.74], [10.04, 7.6, 8.91], [10.09, 2.65, 2.73], [1.13, 3.36, 1.02], [1.66, 3.48, 3.6], [7.39, 10.46, 0.83], [0.68, 5.37, 5.0], [4.48, 8.37, 9.17], [4.63, 7.68, 6.57], [3.98, 2.6, 9.41], [1.66, 1.15, 9.66], [0.64, 9.6, 9.88], [5.73, 5.29, 5.82], [3.31, 1.82, 1.1], [5.62, 4.1, 8.02], [3.56, 6.97, 4.23], [7.75, 3.65, 6.31], [4.97, 3.3, 2.89]], "Si": [[10.13, 1.24, 5.42], [9.27, 3.9, 9.57], [10.53, 2.42, 1.18], [10.27, 6.36, 5.56], [1.14, 3.8, 5.13], [5.01, 0.16, 4.01], [4.2, 1.89, 2.47], [1.29, 4.38, 2.3], [4.05, 9.15, 6.17], [6.59, 0.98, 1.32], [6.39, 5.19, 8.97], [10.25, 5.89, 0.74], [7.98, 0.13, 5.21], [6.25, 4.33, 2.66], [3.18, 8.48, 3.58], [8.53, 1.31, 8.13], [10.63, 6.15, 8.45], [3.17, 1.38, 10.26], [0.95, 9.23, 5.09], [1.48, 7.71, 6.99], [6.15, 3.86, 6.49], [9.35, 3.76, 6.76], [9.03, 5.53, 2.95], [7.52, 3.22, 0.4], [0.18, 0.38, 10.12], [7.94, 7.82, 1.19], [1.71, 7.4, 1.91], [3.66, 2.55, 5.34], [5.47, 1.72, 9.38], [3.8, 6.39, 2.71], [8.54, 2.59, 3.22], [5.96, 7.65, 9.49], [5.85, 5.92, 0.74], [8.0, 7.95, 4.3], [5.09, 9.86, 8.88], [5.74, 0.91, 6.68], [5.99, 6.81, 6.47], [10.48, 8.35, 10.29], [8.03, 9.99, 10.14]], "Sr": [[3.22, 4.75, 8.5], [9.99, 10.19, 2.65]]}}, "density": {"method": "The volume that VASP's r²SCAN+rVV10 gave after the learned potential's quench.", "known_error": "It was 4% from the measured density (root mean square) in 45 oxide glasses and dense films.", "g_per_cm3": 2.85}, "thermal_conductivity": {"method": "Calculated by the harmonic theory of Allen and Feldman, in r²SCAN+rVV10 without spin, by our plane-wave PAW DFT code. That relaxed the cell's atoms again at its volume, to 0.003 eV/Å, and found its force constants by perturbation theory, at 500 eV and Γ. They were interpolated to 4×4×4 wavevectors, with the long-ranged forces of the Born charges. A mode's diffusivity sums its couplings to the others by the heat flux, and we gave that sum's delta function a Gaussian's standard deviation of 1.7 meV, which is four spacings of the lower half of the modes. The modes have Bose–Einstein statistics, and the structure is frozen at every temperature. Anharmonicity, the long free paths of sound waves, any electrons' heat and a film's interfaces are left out.", "known_error": "It usually reads low, and it failed its check on films. For about 55 bulk oxide glasses at room temperature, it gave a median 0.8 of the measured value, and 0.65 to 1.1 for eight in ten. About a quarter of those were measured as diffusivities, which we multiplied by our own heat capacities. For 19 oxide and nitride films the median was 0.8 too, but that range was 0.5 to 1.6, and it predicted the changes between one laboratory's films no better than assuming none. In–Zn and In–Ga–Zn oxides read 0.45 to 0.75, and no oxide of Hf or Zr could be checked. Other temperatures are nearly unchecked, and the cold values can be much lower still, as Si₃N₄'s was at 100 K.", "at_300_k_w_per_m_k": 1.08, "along_x_y_and_z_at_300_k_w_per_m_k": [1.01, 1.19, 1.03], "by_temperature_w_per_m_k": {"100 K": 0.409, "150 K": 0.648, "200 K": 0.832, "250 K": 0.972, "300 K": 1.08, "400 K": 1.22, "500 K": 1.31, "600 K": 1.37}}, "dielectric_response": {"method": "Perturbation theory in r²SCAN+rVV10 by our DFT code, on a shifted 2×2×2 mesh, with the ions' part from the harmonic modes at Γ. One soft mode can dominate that part in a cell.", "known_error": "These weren't themselves checked against measurements. In 356 oxide cells both constants were a median 2% above those of a method in VASP, whose static constant erred by about 25% against measured oxides. That one was 1.6 to 1.8 times too high for five of nine films with much La or Zr, and only 0.4 to 0.6 of the four highest measured constants, those of Nb₂O₅, SrTa₂O₆, LaLuO₃ and a bismuth borate.", "electronic_dielectric_constant": 3.37, "static_dielectric_constant": 7.21, "mean_born_charges_e": {"N": -2.25, "O": -1.9, "Si": 3.16, "Sr": 2.51}}, "run_times": ["r²SCAN+rVV10 relaxation, perturbation theory with a field and Allen–Feldman sums in our DFT code (101 atoms): 379 s on 16 vCPUs (AMD EPYC)."]}